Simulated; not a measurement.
{"formula": "Mg6GaAl", "space_group": "Amm2", "property": "plasma frequency and Fermi velocity", "method": {"name": "r²SCAN", "program": "The DFT code and BoltzTraP2 26.3.1", "known_error": "In our tests on 28 metals, its plasma frequencies missed the measured ones by 13% in the median and were mostly too high, most of all in the magnets Fe and FeSn, at 1.7 and 2.6 times the measured."}, "notes": ["BoltzTraP2 interpolated the bands from 3835 irreducible k-points. The sums over the Fermi surface are at 300 K, without spin–orbit coupling. The plasma frequency is Drude's, unscreened. All electrons are taken to have one mean free path λ, which isn't calculated. Correlations that make electrons heavier are left out."], "caution": "The crystal's structure or ground state is in some doubt; see the notes after the results.", "structure": {"cell": {"a": 5.052, "b": 6.123, "c": 10.651}, "sites": [["Mg", "2a", 0, 0, 0], ["Mg", "2b", 0.5, 0, 0.1684], ["Mg", "4d", 0, 0.2462, 0.7471], ["Mg", "4e", 0.5, 0.2455, 0.4214], ["Ga", "2a", 0, 0, 0.4993], ["Al", "2b", 0.5, 0, 0.6704]], "relaxed_in": "r²SCAN", "starting_structure": "a calculated one from the Alexandria database"}, "values": {"plasma_frequency_eV": 6.62, "rms_fermi_velocity_1e5_m_per_s": 9.32, "resistivity_times_mean_free_path_1e-16_ohm_m2": 11.0, "lowest_plasma_frequency_eV": 6.41, "highest_plasma_frequency_eV": 6.77, "resistivity_times_mean_free_path_along_best_axis_1e-16_ohm_m2": 10.7, "resistivity_times_mean_free_path_along_worst_axis_1e-16_ohm_m2": 11.5}, "ground_state": {"method": "r²SCAN", "program": "dft", "energy_above_hull_meV_per_atom": 66, "magnetic_order": "none"}, "notes_on_the_results": {"notes": ["The plasma frequency is 6.77 eV along a, 6.67 along c and 6.41 along b, with a root mean square of 6.62. On their own k-mesh, these sums have 0.40 states per eV and atom at the Fermi level.", "The resistivity times λ is 10.7 × 10⁻¹⁶ Ω m² along a, 10.9 along c and 11.5 along b, with a harmonic mean of 11.0.", "The remaining notes are on the crystal's structure and ground state.", "Another structure of this formula, one from Alexandria in space group P4/mmm, lies 33 meV per atom below the crystal."]}, "run_times": {"this_property": ["r²SCAN single point with band energies (8 atoms, 256 k-points, bands at 92 k-points): 29 s on 4 vCPUs (Intel Xeon).", "r²SCAN single point with band energies, 9 runs (8 atoms, 256 k-points): from 19 s (bands at 218 k-points) to 87 s (bands at 1,918 k-points) on 16 vCPUs (Intel Xeon), summing to 5.4 min.", "BoltzTraP2, band interpolation and Boltzmann transport, 4 runs (8 atoms, 7 bands): from 14 s (92 irreducible k-points) to 24 s (1,410 irreducible k-points) on 4 vCPUs (Intel Xeon), summing to 67 s.", "BoltzTraP2, band interpolation and Boltzmann transport (8 atoms, 7 bands, 3,835 irreducible k-points): 53 s on 32 vCPUs (AMD EPYC).", "Together these used 2.0 vCPU-hours."]}}